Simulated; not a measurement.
{"step": "MoF4* → MoF3* + F*", "face": "tetragonal MoSi₂(110)", "about": "Part of a network of reactions for the thermal atomic layer deposition of MoSi2 on itself. The slab was cut from the crystal at rev-vdW-DF2's lattice (a = 3.215, c = 7.867 Å), and is 6.8 Å thick, with its lowest 50% of atoms held and Mo and Si outermost. In rev-vdW-DF2 its surface energy is 8% above that of the lowest face that was tried, (112), at chemical potentials midway between those of the film's equilibria with its two neighbouring solids. In rev-vdW-DF2's tests of this slab with Cl, CO and an adatom, a finer k-mesh than the energies' moved an energy of adsorption by up to 0.005 eV (0.2%), a wider cell (where the site was the same) by 0.007 eV (0.3%), and more held layers by 0.04 eV (2.1%), where the percentages are of those energies' mean size. The film is taken to be this form of the crystal, though it may grow in another, or be amorphous.", "method": "Plane-wave PAW DFT in our DFT code. rev-vdW-DF2 made the structures and vibrations, from starts that learned potentials proposed, and r²SCAN+rVV10, optB88-vdW and RPBE are single points on those structures. optB88-vdW is close kin to rev-vdW-DF2, so their agreement shows little, and RPBE has no dispersion, so it binds large fragments too weakly. A star marks what is adsorbed. Each fragment is alone in its cell on a clean face, where a film that grows is crowded and rough. Energies are electronic, with no zero-point energy unless they say so. The slab is Mo28Si56, with its lowest 42 atoms held, in a cell of 1.25 nm² by 25 Å, with a dipole correction. Its k-mesh is 2×2 shifted for structures and 3×3 for energies, which are extrapolated from a Gaussian smearing of 0.2 eV. Each energy had a search for lower electronic states. rev-vdW-DF2's also tested for a magnet, and the other methods have spin only where it found one. Wavenumbers are with the slab held still, so by the reduced mass the stretch of a bond to one of its atoms is too low, by up to about half where that atom is much the lighter. Reactants and products are each at their lowest found, and apart, from runs that aren't among those timed here. Atoms count as bonded within 1.22 times the sum of their covalent radii plus 0.1 Å, and hollows of different stacking aren't told apart.", "search": "The learned potential PET-MAD began 18 scans and 40 guesses with the bonds half made, and refined the lowest, which it also tried at 24 other places. Another learned potential climbed from 32 copies of the lowest tops. DFT tried 4 of the lowest paths, and a lower one may exist. Moves between sites and conformers are taken to be faster than the step. One calculator jumped between all these structures, which is the likely cause of any warning on its trajectory's energy.", "known_errors": ["Against 15 barriers of small molecules on Ru, Rh, Ir and NiAl, derived from measurements (three are those of functionals that match molecular beams, one of them RPBE), the mean absolute error was 0.41 eV (46% of the mean size) in rev-vdW-DF2, 0.50 (55%) in r²SCAN+rVV10, 0.35 (39%) in optB88-vdW and 0.16 (18%) in RPBE. On average rev-vdW-DF2 put the 7 from the gas 0.56 eV (77%) too low, the 5 splittings on the surface 0.29 eV (31%) too low and the 3 recombinations 0.28 eV (22%) too high. In rev-vdW-DF2, 29 differences between them of over 0.2 eV (0.87 on average) were 58% off, and 86% had the right sign. So rev-vdW-DF2 missed our pass mark (0.2 eV and 25%, with differences under 50% off and 85% right in sign). RPBE met it. Trends between faces are barely tested. No measured case had a halogen, a precursor or a large ligand, or was on Mo or a silicide.", "In all 26 whole reactions that were checked against tabulated enthalpies (of metal halides, carbonyls and RuO₄), all four methods put the way from the gaseous precursor to the film too far uphill, by a mean 1.6 to 1.9 eV a molecule (47% to 57% of the mean size). Their spread doesn't show this error, and how it's shared among the steps is unknown.", "A random 162 steps were searched again on PET-MAD alone, about three times as hard and from another seed. In rev-vdW-DF2 its top was over 0.1 eV lower (about 14% of a typical barrier) in 24, and that much higher in 11. Only 10 of the lower ones were converged saddles that lead to the products, and those were at most 0.5 eV lower.", "As a test of the program alone, VASP made r²SCAN+rVV10 single points on the same structures for 1099 steps of smaller fragments without spin. Its barriers differed from our DFT code's by a mean 0.004 eV (0.6% of their mean size), and by at most 0.03."], "outcome": "The top is a saddle that was converged on DFT's forces, with a negative curvature along its mode. DFT relaxations from its two sides gave the structures before and after it. Those could stop at 0.05 eV/Å, so either may be a shelf and no true minimum.", "top_above_the_reactants_eV": {"rev-vdW-DF2": 0.84, "r²SCAN+rVV10": 0.72, "optB88-vdW": 0.83, "RPBE": 0.77, "range": "0.12 eV, 15% of their mean size (0.12 eV without RPBE)"}, "reaction_energy_eV": {"rev-vdW-DF2": 0.12, "r²SCAN+rVV10": -0.02, "optB88-vdW": 0.1, "RPBE": 0.0, "range": "0.14 eV, of values near zero (0.14 eV without RPBE)", "signs": "too near zero to tell"}, "rates": {"about": "By transition-state theory, at kT/h over the highest in free energy of the top and the two sides, with no tunnelling, diffusion or count of equivalent paths. Where two fragments meet, a constant is per site, and is to be multiplied by both coverages. The adsorbate's atoms vibrate harmonically on a rigid slab, with imaginary modes and those under 50 cm⁻¹ raised to that, which understates the entropy of what is loosely bound.", "°C": [200, 300, 400], "forward": {"rev-vdW-DF2_zero_point_change_to_the_top_eV": -0.02, "rev-vdW-DF2_prefactor_over_the_top_at_300_°C_per_s": "4.3e+12", "log10_rate_constant_per_s": {"rev-vdW-DF2": [3.8, 5.4, 6.5], "r²SCAN+rVV10": [5.1, 6.5, 7.4], "optB88-vdW": [4.0, 5.5, 6.6], "RPBE": [4.6, 6.0, 7.0], "range": [1.3, 1.1, 0.9], "range_without_RPBE": [1.3, 1.1, 0.9]}}, "backward": {"rev-vdW-DF2_zero_point_change_to_the_top_eV": -0.01, "rev-vdW-DF2_prefactor_over_the_top_at_300_°C_per_s": "1.6e+12", "log10_rate_constant_per_s": {"rev-vdW-DF2": [4.6, 5.9, 6.9], "r²SCAN+rVV10": [4.4, 5.8, 6.7], "optB88-vdW": [4.6, 6.0, 6.9], "RPBE": [4.1, 5.5, 6.5], "range": [0.5, 0.5, 0.4], "range_without_RPBE": [0.2, 0.2, 0.2]}}}, "in_rev-vdW-DF2": {"apart": {"MoF4*": "Mo to 2 Mo and 2 Si; F to 1 Mo (×2)", "MoF3*": "Mo to 2 Mo and 2 Si; F to 1 Mo (×2)", "F*": "F to 1 Mo"}, "along_the_path": {"before": {"eV_against_the_top_on_the_structures_mesh": -0.56, "parting_Mo1–F2_Å": 1.93, "bonded": "Mo to 2 Mo and 2 Si; F to 1 Mo (×2)"}, "top": {"eV_against_the_top_on_the_structures_mesh": 0.0, "parting_Mo1–F2_Å": 2.34, "bonded": "Mo to 2 Mo and 2 Si; F to 1 Mo (×3)"}, "after": {"eV_against_the_top_on_the_structures_mesh": -0.56, "parting_Mo1–F2_Å": 4.06, "bonded": "Mo to 2 Mo and 2 Si; F to 1 Mo (×3)"}}, "at_the_top": {"bonds_to_the_slab_Å": {"Mo1–Si(s)": [2.44, 2.45], "Mo1–Mo(s)": [2.95, 2.97], "F2–Mo(s)": [2.35], "F3–Mo(s)": [2.15], "F4–Mo(s)": [2.14]}, "own_bonds_Å": {"Mo1–F2": 2.34, "Mo1–F3": 2.05, "Mo1–F4": 2.05, "Mo1–F5": 1.9}, "bader_charge_e": -1.18, "bader_charges_e": {"Mo1": 1.49, "F2": -0.71, "F3": -0.68, "F4": -0.67, "F5": -0.61}, "work_function_eV": {"clean": 4.45, "with_it": 5.55}, "d_band_centre_of_the_bonded_atoms_when_clean_eV": -0.11, "moment_of_the_cell_μB": 1.23, "largest_move_of_a_slab_atom_Å": 0.24, "wavenumbers_cm-1": "154i 72 89 116 130 140 185 189 205 268 334 338 440 456 613", "structure_Å": "Mo1 0.00 0.00 1.91; F2 -0.79 2.20 1.84; F3 -1.88 -0.79 2.11; F4 1.96 0.57 2.11; F5 0.00 0.04 3.81; Si(s) -0.35 1.15 -0.21; Si(s) 0.53 -1.60 0.13; Mo(s) 2.14 0.61 -0.02; Mo(s) -2.07 -0.88 -0.02; Mo(s) -1.22 3.53 -0.04"}}, "run_times": ["a search for a fragment's poses with the learned potential PET-MAD (89 atoms): 865 s on 16 vCPUs (Intel Xeon).", "a search for a step's saddles with the learned potential PET-MAD (89 atoms): 1,829 s on 16 vCPUs (Intel Xeon).", "rev-vdW-DF2 search for a saddle and its ends in our DFT code, with the learned potential PET-MAD choosing the steps, 2 runs (89 atoms): 1,240 to 4,105 s each on 16 vCPUs (Intel Xeon).", "rev-vdW-DF2 relaxation of a slab in our DFT code (84 atoms): 23 s on 16 vCPUs (AMD EPYC).", "rev-vdW-DF2 single point on a slab in our DFT code, with a search for lower electronic states, 3 runs (84 to 89 atoms): 23 to 324 s each on 16 vCPUs (AMD EPYC, Intel Xeon).", "r²SCAN+rVV10 single point on a slab in our DFT code, with a search for lower electronic states, 2 runs (84 to 89 atoms): 89 to 553 s each on 16 vCPUs (AMD EPYC, Intel Xeon).", "optB88-vdW single point on a slab in our DFT code, with a search for lower electronic states, 2 runs (84 to 89 atoms): 34 to 439 s each on 16 vCPUs (AMD EPYC, Intel Xeon).", "RPBE single point on a slab in our DFT code, with a search for lower electronic states, 2 runs (84 to 89 atoms): 37 to 521 s each on 16 vCPUs (AMD EPYC, Intel Xeon).", "searches for saddles and their ends with a learned potential, and not DFT (89 atoms): 17 s on one shared H100.", "rev-vdW-DF2 force constants of an adsorbate by finite differences in our DFT code (89 atoms): 1,654 s on 16 vCPUs (Intel Xeon)."]}